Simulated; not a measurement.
{"formula": "YCo2Zn4", "space_group": "I4/mmm", "property": "magnetic ground state among collinear orders", "method": {"name": "r²SCAN", "program": "dft", "known_error": "On metals of V to Ni other than oxides and halides in our tests, it told rightly whether a magnet has a net moment or is an antiferromagnet in 82 of 96, made strong magnets' net moments 14% too large on average, and gave moments to 13 of 22 that have no magnetic order. Its competing phases and elements may have used any of our builds. Put on one zero, their energies agreed within 0.13 meV per atom in nine of ten, but about one magnetic run in fifty ended in another state."}, "notes": ["The moments are spins alone, and a site's is that within a sphere whose radius is about 0.4 of its atom's shortest bond.", "r²SCAN puts the magnetic metals Cr, Fe and Co too low in energy beside many of their compounds, so one that has been made can seem unstable, most of all where that element is among its competing phases.", "Plain r²SCAN's moments in the antiferromagnetic metals that we tested were about right where the measured ones are large, but 1 to 2 μB too high where those are about 2 μB or less. Plain r²SCAN also gives moments, small or large, to many metals that have no magnetic order."], "caution": "Some of these results are doubtful; see the notes after them.", "structure": {"cell": {"a": 6.472, "c": 4.902}, "sites": [["Y", "2a", 0, 0, 0], ["Co", "4d", 0, 0.5, 0.25], ["Zn", "8h", 0.3069, 0.3069, 0]], "relaxed_in": "r²SCAN", "starting_structure": "a calculated one from the Alexandria database"}, "values": {"magnetic_order": "antiferromagnetic", "kind_of_order_is_decided_in_this_method": true, "net_moment_μB_per_formula_unit": 0.0, "site_moments_μB": {"Co": [1.81, -1.81]}, "list_of_orders": [{"order": "the ground state's order (spins opposed in none of the Co–Co pairs at 2.45 Å, 3/4 at 4.58 Å and half at 6.47 Å)", "energy_meV_per_magnetic_atom": -18.7}, {"order": "spins opposed in none of the Co–Co pairs at 2.45 Å, all at 4.58 Å and none at 6.47 Å", "energy_meV_per_magnetic_atom": -16.4}, {"order": "spins opposed in none of the Co–Co pairs at 2.45 Å, half at 4.58 Å and all at 6.47 Å", "energy_meV_per_magnetic_atom": -12.4}, {"order": "spins opposed in none of the Co–Co pairs at 2.45 Å, half at 4.58 Å and half at 6.47 Å", "energy_meV_per_magnetic_atom": -12.2}, {"order": "parallel spins", "energy_meV_per_magnetic_atom": 0}, {"order": "spins opposed in all of the Co–Co pairs at 2.45 Å, half at 4.58 Å and all at 6.47 Å", "energy_meV_per_magnetic_atom": 282}]}, "ground_state": {"method": "r²SCAN", "program": "dft", "energy_above_hull_meV_per_atom": 56}, "notes_on_the_results": {"notes": ["By their coarse meshes of k-points, the list's energies can be several meV off.", "Spins are parallel out to 2.45 Å, and opposed in 3/4 of the Co–Co pairs at 4.58 Å and in none at 4.90 Å.", "This is the lowest state found from 14 collinear starts. The list's distances and energies, per Co, are from rougher runs with fewer k-points, on the structure relaxed from parallel spins. With the two compared states relaxed and with the full k-points, this state lies 19.0 meV per Co below parallel spins. The list leaves out further states, from −7.2 up."]}}